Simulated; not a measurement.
{"formula": "Ag3VS4", "space_group": "P-43m", "property": "electronic permittivity and Born charges", "method": {"name": "HSE06 perturbation theory, with the ions held, on the structure from r²SCAN+rVV10", "program": "dft", "known_error": "In our tests of HSE06 on 19 crystals without moments, the electronic permittivity was typically 2% from the measured one, and at worst 35% too low."}, "notes": ["The indices and the reflectance, at normal incidence, hold well below the gap and above the vibrations, and the polarisability is by Clausius and Mossotti's relation.", "Tensors have x along a and y in the plane of a and b, and a Born tensor is that of the atom at its site's listed position, with a row for each direction of the field.", "The structure's stability wasn't tested in HSE06.", "The remaining notes are on the crystal's structure and ground state.", "r²SCAN+rVV10 puts Cu's and Ag's filled d levels too high, so such a compound's gap is typically 0.6 to 1.1 eV too narrow, and can close."], "caution": "Some of these results are doubtful; see the notes after them.", "values": {"electronic_permittivity": 4.85, "refractive_index": 2.2, "principal_refractive_indices": [2.202, 2.202, 2.202], "birefringence": 0.0, "reflectance_below_the_gap": 0.141, "electronic_polarisability_Å3_per_formula_unit": 27.9, "electronic_permittivity_tensor": [[4.85, 0, 0], [0, 4.85, 0], [0, 0, 4.85]], "born_charges_e": [{"site": "Ag", "mean": 0.29, "tensor": [[0.16, 0, 0], [0, 0.36, 0], [0, 0, 0.36]]}, {"site": "V", "mean": 2.2}, {"site": "S", "mean": -0.77, "tensor": [[-0.77, -0.59, -0.59], [-0.59, -0.77, -0.59], [-0.59, -0.59, -0.77]]}]}, "structure": {"cell": {"a": 5.922}, "sites": [["Ag", "3c", 0, 0.5, 0.5], ["V", "1b", 0.5, 0.5, 0.5], ["S", "4e", 0.2817, 0.2817, 0.2817]], "relaxed_in": "r²SCAN+rVV10", "starting_structure": "a calculated one, made by putting other elements into a structure from the Materials Project or the Crystallography Open Database and relaxing it with the learned potential PET-OMat"}, "ground_state": {"method": "r²SCAN+rVV10", "program": "dft", "energy_above_hull_meV_per_atom": 58, "magnetic_order": "none"}, "notes_on_the_results": {"notes": ["Where the gap without exact exchange is narrow or closed, as it is here, HSE06's electronic permittivity can be far off.", "The remaining notes are on the crystal's structure and ground state.", "The crystal lies 58 meV per atom above another structure of this formula, one from our own calculations in space group Pmn2_1."]}, "run_times": {"this_property": ["HSE06 single point (8 atoms, 54 k-points): 38 s on 16 vCPUs (Intel Xeon).", "HSE06 DFPT permittivity and Born charges with their ground state (8 atoms, 54 k-points, further k-points of its own for the field's response): 58 s on 32 vCPUs (Intel Xeon).", "Together these used 41 vCPU-minutes."]}}